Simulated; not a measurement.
{"formula": "KSb5S8", "space_group": "Pc", "property": "relaxed structure and ground state", "method": {"name": "r²SCAN+D4", "program": "dft", "in_general": "The crystal is relaxed with density functional theory in a plane-wave PAW code, using r²SCAN+D4, with spin. That is r²SCAN, a meta-GGA functional, with the D4 correction for dispersion forces. DFT starts from a learned potential's guess (PET-MAD or PET-OMat) where that lies near the starting structure, and from the starting structure too where the guess goes far. A few collinear magnetic orders are tried wherever a moment survives, and the relaxation keeps the starting symmetry unless such an order lowers it. All this is at 0 K, for perfectly ordered crystals, without zero-point energy, spin–orbit coupling or a Hubbard U. D4 adds an attraction between pairs of atoms, whose strength goes by their elements, their numbers of neighbours and their estimated charges, and a term for triples. For many elements the pairs' strength can change abruptly with the number of neighbours, which put steps of up to 40 meV per atom in the energies of their measured crystals as we scaled the cells. Such steps turned up with Be, Na, Mg, K, Ca, Cr, Mn, Fe, Co, Ni, Rb, Sr, Tc, Ru, Pd, In, Sn, Cs, Ba, Eu, Re, Os, Tl and Pb, though seldom with some of them. Smaller ones, of up to about 7 meV per atom, also turned up with some of the other elements, most often Mo and W."}, "notes": ["The dispersion term of r²SCAN+D4 can change abruptly with an atom's number of neighbours. As we scaled measured crystals' cells, this put steps of up to 12 meV per atom in the energies of some with K. We didn't check this crystal or its elements' references for such a step. One could make its cell and energy wrong."], "values": {"volume_Å3_per_atom": 26.1, "density_g_per_cm3": 4.11, "formation_energy_eV_per_atom": -0.482, "band_gap_eV": 1.82, "least_direct_gap_eV": 1.84, "magnetic_order": "none"}, "structure": {"cell": {"a": 8.228, "b": 19.483, "c": 12.138, "beta": 131.32}, "sites": [["K", "2a", 0, 0.0506, 0], ["K", "2a", 0.0755, 0.4416, 0.2698], ["Sb", "2a", 0.0576, 0.1289, 0.7349], ["Sb", "2a", 0.2628, 0.2603, 0.2569], ["Sb", "2a", 0.2828, 0.2276, 0.5633], ["Sb", "2a", 0.444, 0.3714, 0.0588], ["Sb", "2a", 0.4874, 0.0456, 0.4686], ["Sb", "2a", 0.5012, 0.458, 0.7199], ["Sb", "2a", 0.6726, 0.151, 0.2966], ["Sb", "2a", 0.6844, 0.2145, 0.0049], ["Sb", "2a", 0.8725, 0.289, 0.8141], ["Sb", "2a", 0.9194, 0.3516, 0.5345], ["S", "2a", 0.0385, 0.1593, 0.2145], ["S", "2a", 0.0595, 0.4007, 0.8548], ["S", "2a", 0.0775, 0.1108, 0.544], ["S", "2a", 0.0988, 0.4602, 0.5533], ["S", "2a", 0.2497, 0.2782, 0.7325], ["S", "2a", 0.3006, 0.2245, 0.0845], ["S", "2a", 0.4142, 0.0812, 0.9564], ["S", "2a", 0.4722, 0.404, 0.2644], ["S", "2a", 0.5146, 0.3418, 0.6055], ["S", "2a", 0.5131, 0.0361, 0.2803], ["S", "2a", 0.5484, 0.4929, 0.0546], ["S", "2a", 0.6305, 0.1974, 0.4653], ["S", "2a", 0.6523, 0.1665, 0.8076], ["S", "2a", 0.859, 0.3229, 0.0072], ["S", "2a", 0.8695, 0.0174, 0.6854], ["S", "2a", 0.917, 0.2935, 0.3541]], "relaxed_in": "r²SCAN+D4", "starting_structure": "a calculated one from the Materials Project", "before_relaxation": {"space_group": "Pc", "cell": {"a": 8.375, "b": 19.658, "c": 12.339, "beta": 131.91}, "sites": [["K", "2a", 0, 0.0506, 0], ["K", "2a", 0.0701, 0.4425, 0.2672], ["Sb", "2a", 0.0694, 0.1277, 0.739], ["Sb", "2a", 0.2727, 0.2591, 0.261], ["Sb", "2a", 0.2852, 0.2284, 0.5671], ["Sb", "2a", 0.4382, 0.3729, 0.059], ["Sb", "2a", 0.4984, 0.0451, 0.4709], ["Sb", "2a", 0.4991, 0.4591, 0.72], ["Sb", "2a", 0.6744, 0.1516, 0.2994], ["Sb", "2a", 0.695, 0.2163, 0.0095], ["Sb", "2a", 0.8708, 0.2893, 0.8156], ["Sb", "2a", 0.9265, 0.3507, 0.5367], ["S", "2a", 0.0456, 0.1606, 0.2173], ["S", "2a", 0.0553, 0.4003, 0.8542], ["S", "2a", 0.0817, 0.1117, 0.5479], ["S", "2a", 0.1004, 0.459, 0.5546], ["S", "2a", 0.2536, 0.2793, 0.734], ["S", "2a", 0.3062, 0.2233, 0.0896], ["S", "2a", 0.4256, 0.0807, 0.9591], ["S", "2a", 0.4696, 0.4059, 0.2628], ["S", "2a", 0.5157, 0.341, 0.6089], ["S", "2a", 0.5184, 0.037, 0.2827], ["S", "2a", 0.5389, 0.4934, 0.0532], ["S", "2a", 0.6364, 0.1969, 0.4676], ["S", "2a", 0.6543, 0.1684, 0.8114], ["S", "2a", 0.8676, 0.3228, 0.0107], ["S", "2a", 0.8795, 0.0176, 0.6876], ["S", "2a", 0.9205, 0.2935, 0.3573]]}}, "notes_on_the_results": {"notes": ["Relaxed KSb₅S₈: space group Pc, 56 atoms in the primitive cell, 26.10 Å³ per atom, 4.11 g/cm³", "Neighbours: K1 has 9 S at 3.15 to 3.91 Å and 1 Sb at 3.86 Å [1 more S at 4.53 Å]. K2 has 9 S at 3.27 to 3.74 Å. Sb1 and Sb8 have 5 S (3 at 2.42 to 2.54 and 2 at 3.11 to 3.32 Å) [SbS₃ trigonal pyramid; more S from 3.64 Å]. Sb2 and Sb7 have 5 S (4 at 2.41 to 2.90 and 1 at 3.22 to 3.26 Å) [more S from 3.44 Å]. Sb3 has 5 S (1 at 2.45, 1 at 2.66 and 3 at 2.75 Å) [SbS₅ square pyramid]. Sb4, Sb5 and Sb10 have 4 S (3 at 2.43 to 2.57 and 1 at 3.07 to 3.19 Å) [SbS₄, with angles of 78 to 174°; more S from 3.38 Å]. Sb6 has 4 S at 2.47 to 2.78 Å [SbS₄, all to one side, with angles of 80 to 162°]. Sb9 has 5 S (3 at 2.51 to 2.52 and 2 at 2.97 to 3.08 Å). S1 and S2 have 2 Sb at 2.47 to 2.52 Å (94 to 102° apart) and 1 K at 3.20 to 3.27 Å. S3 has 3 Sb (1 at 2.45, 1 at 2.74 and 1 at 2.75 Å) and 1 K at 3.18 Å. S4, S10, S11 and S15 have 2 Sb at 2.44 to 2.53 Å (96 to 117° apart) and 2 K at 3.24 to 3.45 Å. S5 and S12 have 4 Sb (2 at 2.45 to 2.64 and 2 at 3.11 to 3.32 Å, the nearest two 94° apart). S6 has 4 Sb (1 at 2.41 and 3 at 2.76 to 3.19 Å) and 1 K at 3.91 Å. S7 has 4 Sb (2 at 2.51 to 2.52 and 2 at 3.21 to 3.44 Å, the nearest two 119° apart) and 1 K at 3.82 Å. S8 has 4 Sb (1 at 2.43 and 3 at 2.78 to 3.26 Å) and 1 K at 3.39 Å. S9 has 3 Sb (1 at 2.51, 1 at 2.69 and 1 at 2.75 Å) and 1 K at 3.74 Å. S13 has 3 Sb (1 at 2.42, 1 at 2.75 and 1 at 2.97 Å) and 1 K at 3.15 Å. S14 has 3 Sb (1 at 2.51, 1 at 2.54 and 1 at 2.90 Å, the nearest two 98° apart) and 1 K at 3.34 Å. S16 has 4 Sb (2 at 2.45 to 2.66 and 2 at 3.22 to 3.45 Å, the nearest two 92° apart) and 1 K at 3.58 Å. The shortest Sb–Sb distance is 3.67 Å.", "DFT ends in this structure both from the starting structure and from a learned potential's guess.", "Formation energy: −0.482 eV per atom, from bcc K (space group Im-3m), rhombohedral Sb (space group R-3m) and orthorhombic S₈ (space group Fddd).", "Magnetism: no moments survive from a start with parallel spins.", "Band gap (r²SCAN+D4): 1.82 eV, indirect, from a point near k = (0.27, 0, 0.14) to a point near k = (0.17, 0.03, 0.15). At their nearest, the two edges' k-points lie 0.09 Å⁻¹ apart. The least direct gap is 1.84 eV, at a point near k = (0.23, 0.06, 0.14). Here k is in the reciprocal axes of the conventional cell."]}, "run_times": {"this_calculation": ["The learned potential PET-MAD, first guess at the structure, which DFT may not use (56 atoms): 15 s on 4 vCPUs (Intel Xeon).", "r²SCAN+D4 single point, 3 runs (56 atoms): from 42 s to 52 s (both of those: 8 k-points, spin-polarised) on 16 vCPUs, summing to 2.3 min.", "r²SCAN+D4 relaxation, 2 runs (56 atoms): 36 s (6 k-points, 6 steps) and 51 s (8 k-points, 9 steps) on 16 vCPUs (AMD EPYC).", "r²SCAN+D4 single point with band energies, 3 runs (56 atoms, 8 k-points): from 95 s (bands at 28 k-points) to 3.1 min (bands at 44 k-points) on 16 vCPUs, summing to 6.7 min.", "Together these used 2.8 vCPU-hours."]}}